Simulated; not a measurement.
{"formula": "TlInS2", "space_group": "R-3m", "property": "large polarons", "method": {"name": "r²SCAN, by Fröhlich's model and Feynman's solution of it, from the band masses, the Born charges and the vibrations at Γ", "program": "dft", "known_error": "In our tests on six simple semiconductors and halides, the electrons' coupling lay within 20% of the value that follows from measurements in five (listed by Devreese, arXiv:cond-mat/0004497) and was half of it in CuCl (whose measured phonon we took from memory), and holes, edges of d or f bands and compounds of Pb, Bi or Po weren't tested."}, "notes": ["Spin–orbit coupling is left out. Where an edge is made of the levels of Tl or In, other than s levels, it can change that carrier's mass severalfold, and the other values change with the mass.", "Masses are in electron masses, at the polar phonons' energy from each band edge, and α is the Fröhlich coupling. The model leaves out short-range forces, which can trap a carrier whatever its α.", "Here k is in the reciprocal vectors of the cell that is given.", "The remaining notes are on the crystal's structure and ground state.", "The measured crystal that matches it was made under high pressure, and may be only metastable at normal pressure."], "caution": "Some of these results are doubtful; see the notes after them.", "values": {"electron_frohlich_coupling": 1.1, "electron_polaron_binding_meV": 28, "electron_polaron_mass_m_e": 0.32, "hole_frohlich_coupling": 1.69, "hole_polaron_binding_meV": 45, "hole_polaron_mass_m_e": 0.61, "mean_longitudinal_polar_phonon_meV": 25}, "structure": {"cell": {"a": 3.871, "c": 22.428}, "sites": [["Tl", "3a", 0, 0, 0], ["In", "3b", 0, 0, 0.5], ["S", "6c", 0, 0, 0.2307]], "relaxed_in": "r²SCAN", "starting_structure": "a measured one from the Crystallography Open Database"}, "ground_state": {"method": "r²SCAN", "program": "dft", "energy_above_hull_meV_per_atom": 0, "magnetic_order": "none"}, "notes_on_the_results": {"notes": ["ε∞ is 8.76 and ε₀ is 40.3, and 1/ε∞ − 1/ε₀, as a mean over directions, is 0.0877. The longitudinal polar modes that screen most lie between 9 and 35 meV. One mean stands for them only roughly.", "Electrons, at the zone-boundary point k = (0.5, 0, 0.5): the conductivity mass is 0.26, and α uses ⟨√m⟩² = 0.27. Summed over the polar modes, α is 1.10, and with a mean phonon of 25 meV the length √(ħ/2mω) is 23.6 Å. The polaron is bound by 28.2 meV, and its mass is 0.32. Another valley at a point near k = (0, 0.5, 1), 0.12 eV further from the gap, is left out.", "Holes, at the zone-boundary point k = (0, 0, 1.5): the conductivity mass is 0.35, and α uses ⟨√m⟩² = 0.65. Summed over the polar modes, α is 1.69, and with a mean phonon of 26 meV the length √(ħ/2mω) is 15.0 Å. The polaron is bound by 44.7 meV, and its mass is 0.61. With the band's anisotropy, the coupling adds to the polaron's mass, to first order, as α = 2.95 would in a round band. By direction and band, the masses run from about 0.11 to 2.7 or more, so one mass stands for them only roughly.", "Each band within 0.12 eV of an edge is calculated out to 0.4 Å⁻¹ from it, and interpolated smoothly between the calculated directions. The conductivity mass is from the carriers' mean squared speed in those bands, by Boltzmann's weights. Their kT is set to two fifths of the phonons' energy, so that a parabolic band's current would be carried at that energy.", "For the coupling and the range of masses, a band is taken as a parabola in each direction, which understates α and the polaron's mass where it flattens further out. Where it doesn't reach the phonons' energy, the parabola is fitted where it comes nearest to that, and is rough. In the coupling, a split-off band counts by its Boltzmann factor at 300 K, or is left out if it's over 0.04 eV away and flat in some direction. A polaron's mass is the conductivity mass times the factor that Feynman's whole solution gives for the ellipsoid that best fits its band.", "With so narrow a calculated gap, ε∞ and a light band's mass can be far off, and the polarons' values with them.", "The remaining notes are on the crystal's structure and ground state.", "Without spin–orbit coupling, a narrow gap in r²SCAN of a compound of Sb, Te, Hg or Tl can be too wide as well as too narrow."]}, "run_times": {"this_property": ["r²SCAN DFPT Γ-point phonons, permittivity and Born charges with their ground state (4 atoms, 196 k-points, 784-point k-mesh for the density and further k-points of its own for the field's response): 44 s on 4 vCPUs (Intel Xeon 6975P-C).", "r²SCAN DFPT Γ-point phonons with their ground state (4 atoms, 722 k-points): 30 s on 4 vCPUs (Intel Xeon 6975P-C).", "r²SCAN single point with band energies, 5 runs (4 atoms, 256 k-points): from 4 s (bands at 17 k-points) to 6 s (bands at 98 k-points) on 4 vCPUs (AMD EPYC), summing to 25 s.", "Together these used 6.6 vCPU-minutes."]}}